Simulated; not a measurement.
{"molecule": "PdBr", "what": "How palladium monobromide ionises, takes up an electron and breaks into ions, in the gas", "formula": "BrPd", "about": "Each species is calculated as one molecule in vacuum, in its lowest form found. Molecules are chosen to fill series, and some have never been made.", "series": ["The ions of MBr, in the gas", "The ions of PdX, in the gas", "Ions by the loss of Br from MBr, in the gas", "Ions by the loss of X from PdX, in the gas"], "method": {"program": "PySCF 2.15.1, with density fitting. Our own code converges most of its orbitals, by direct minimisation, moves the atoms, and does some of its sums in a faster order.", "structures": "Relaxed in ωB97X-D3(BJ) and def2-TZVP (def2-SVP on C and H past 12 atoms), with core potentials beyond Kr, and with diffuse s and p functions for an anion. Differences of its forces gave the harmonic vibrations. Hirshfeld's charges and spins rest on spherical, spin-restricted Hartree–Fock atoms in their ground configurations, with fractional fillings.", "search": "A neutral's shapes, conformers and spins were searched with the learned potential OrbMol-v2, and then with DFT. Each ion was relaxed in its likely spins, first in def2-SVP, from the neutral's structure, from forms that the potential proposed and, with up to 8 atoms, from stretched and bent ones. It's the lowest form that any start reached, even if its bonds changed. Other isomers weren't searched for, and may lie lower.", "energies": "Differences of single points on those structures, with all electrons and scalar relativity (X2C), in x2c-TZVPPall with diffuse s, p and d functions (on H, x2c-TZVPall with a diffuse s). Each electronic state is the lowest found in ωB97X-D3(BJ), and the other methods start from it. Open shells are unrestricted, and so is a singlet where that was found to lower it. The main method is ωB97M-V, whose VV10 term is added after convergence, and B2GP-PLYP is a double hybrid. Each species has the spin that is lowest in ωB97M-V, unless all three other functionals put another lower. PBE0, and r²SCAN more so, tend to spread a hole or an extra electron too widely, which makes such ions too stable. An anion counts only if it holds its electron, in ωB97M-V and at its own structure, since the energy of one that doesn't depends on the basis.", "CCSD(T)": "On BHandHLYP's determinant of the same state, in x2c-QZVPPall with diffuse s to f functions (on H, x2c-TZVPPall with diffuse s and p). The empty orbitals are cut to the natural ones with fillings over about 10⁻⁴, and MP2 adds the rest. The valence is correlated, with the outer core of groups 1 to 12 and the filled d shell of groups 13 and 14. It isn't extrapolated to a complete basis.", "shared_terms": "Every method's value includes the same spin–orbit shift, from two-component X2C with Boettger's screening, in a split-valence basis, with 30% exact and 70% non-collinear Slater exchange, whose spin part is scaled where a transition metal's spin would otherwise change. In tests that scaling itself lowered a state by up to 0.14 eV (2% of an ionisation energy), and which states had it isn't recorded. The shift can also miss much of a degenerate level's lowering, which matters most in small radicals of heavy metals. Adiabatic values and thresholds are for 0 K, with the same unscaled zero-point energies. Vertical ones have none. An affinity is positive where the anion lies below the neutral.", "neutrals_whose_search_was_refined_in_PBE0-D3(BJ)_in_dft": ["PdBr"]}, "checks_against_measurements": ["On 24 measured vertical ionisation energies of transition metals' compounds (d⁰ and d¹⁰ halides and oxides, metallocenes and two carbonyls), ωB97M-V is off by a mean of 0.22 eV (2.3%), which passes the limit of 5% that was set beforehand, as do its trends. It had no case like this one, so this counts as unchecked.", "On 23 measured adiabatic ionisation energies of transition metals' compounds (small oxides, carbonyls, Cp compounds and three monofluorides), ωB97M-V is off by a mean of 0.22 eV (2.9%), which passes the limit of 5% that was set beforehand, as do its trends. It had no case like this one, so this counts as unchecked.", "On 36 measured adiabatic electron affinities of transition metals' compounds (mostly oxides and carbonyls, with only two halides), ωB97M-V is off by a mean of 0.20 eV (9.8%), which passes the limit of 12% that was set beforehand, as do its trends. It had no case like this one, so this counts as unchecked.", "On 14 measured vertical detachment energies (two thirds of them of metal halides' closed-shell anions), ωB97M-V is off by a mean of 0.13 eV (2.7%), but that is too few to judge. It gave no value for 1 more. Its mean signed error is -2.0%, and its largest is 0.22 eV. Its differences between related molecules are 17% off, and 5 of the 5 that are clearly not zero have the right sign. The other methods' mean errors are PBE0-D3(BJ) 11.1% on 14, r²SCAN-D4 15.0% on 14, B2GP-PLYP-D3(BJ) 5.4% on 14, CCSD(T) 1.2% on 14.", "On 16 measured thresholds of dissociative ionisation (of halomethanes, three hydrides and three carbonyls), ωB97M-V is off by a mean of 0.25 eV (2.1%), which passes the limit of 3% that was set beforehand, as do its trends. It had no case like this one, so this counts as unchecked.", "Vertical affinities and the other thresholds have no check of their own."], "check_of_the_search": "120 of these molecules, of up to 25 atoms, were drawn at random and calculated again from other starts, with twice the search. Of 63 main-group ones, 59 kept their ionisation energies and adiabatic affinity within 0.05 eV (about 0.5% of an ionisation energy), and in 1 a value changed by over 0.2 eV or only one search found the ion. Of 57 with a transition metal, 54 kept their ionisation energies and adiabatic affinity within 0.05 eV (about 0.5% of an ionisation energy), and in none a value changed by over 0.2 eV or only one search found the ion.", "check_in_a_second_code": "Psi4 1.11 repeated ωB97M-V's single points for 56 small molecules drawn at random, from its own first guess and with no search for the electronic state. Of 99 adiabatic ionisation energies and affinities, 88 agree within 0.02 eV (about 0.2% of an ionisation energy, or 1% of an affinity), and 9 differ by over 0.1 eV. In 8 of those Psi4's total energies are the higher, as they would be if it stopped in a higher state. The median difference is 0.3 meV. ", "doubts": ["Some of these results are doubtful; see the notes after them."], "ionisation": {"vertical_ionisation_energy": {"eV": {"ωB97M-V": 9.26, "PBE0-D3(BJ)": 9.23, "r²SCAN-D4": 9.14, "B2GP-PLYP-D3(BJ)": 9.32, "CCSD(T)": 9.3}, "agreement": "They agree on its sign, and span 0.18 eV (2% of ωB97M-V's).", "of_which_eV": {"spin–orbit": -0.13}}, "adiabatic_ionisation_energy": {"eV": {"ωB97M-V": 9.26, "PBE0-D3(BJ)": 9.22, "r²SCAN-D4": 9.13, "B2GP-PLYP-D3(BJ)": 9.32, "CCSD(T)": 9.29}, "agreement": "They agree on its sign, and span 0.19 eV (2% of ωB97M-V's).", "of_which_eV": {"zero-point": 0.0, "spin–orbit": -0.13}}, "the_ion's_relaxation_from_the_neutral's_structure_in_ωB97M-V_eV": 0.0, "the_orbital_that_is_emptied_in_ωB97M-V": {"percent_on": {"Br 4p": 85, "Pd 4d": 14}, "rms_radius_Å": 1.6, "without_that_electron_it_is_a": "triplet"}}, "attachment": {"vertical_electron_affinity": {"eV": {"ωB97M-V": 2.03, "PBE0-D3(BJ)": 2.02, "r²SCAN-D4": 2.11, "B2GP-PLYP-D3(BJ)": 2.25, "CCSD(T)": 2.21}, "agreement": "They agree on its sign, and span 0.23 eV (11% of ωB97M-V's).", "of_which_eV": {"spin–orbit": -0.05}}, "adiabatic_electron_affinity": {"eV": {"ωB97M-V": 2.07, "PBE0-D3(BJ)": 2.03, "r²SCAN-D4": 2.11, "B2GP-PLYP-D3(BJ)": 2.26, "CCSD(T)": 2.21}, "agreement": "They agree on its sign, and span 0.23 eV (11% of ωB97M-V's).", "of_which_eV": {"zero-point": 0.0, "spin–orbit": -0.05}}, "anion's_vertical_detachment_energy": {"eV": {"ωB97M-V": 2.08, "PBE0-D3(BJ)": 2.05, "r²SCAN-D4": 2.14, "B2GP-PLYP-D3(BJ)": 2.28, "CCSD(T)": 2.24}, "agreement": "They agree on its sign, and span 0.23 eV (11% of ωB97M-V's).", "of_which_eV": {"spin–orbit": -0.05}}, "the_ion's_relaxation_from_the_neutral's_structure_in_ωB97M-V_eV": -0.03, "the_extra_electron's_orbital_in_the_relaxed_anion_in_ωB97M-V": {"percent_on": {"Pd 4d": 70, "Br 4p": 16, "Pd 5s": 8, "beyond the free atoms' filled and partly filled shells": 5}, "rms_radius_Å": 1.5, "without_that_electron_it_is_a": "doublet"}}, "breaking": {"a_threshold_is": "The least energy that an electron has to bring, for two parts at rest in their lowest forms. An ion can appear later than that, since no barrier or rate of breaking is calculated, and attachment happens only at the molecule's resonances, which aren't calculated either. A negative threshold means that the step gives out energy. To break a bond into neutrals or an ion pair, an electron usually has to excite the molecule first, which can take several eV more than the energy given. Only the breaks that are listed were calculated, and another, such as one within a ligand or the loss of H2 or HX, may need less.", "breaks": [{"parts": [{"species": "Pd", "name": "palladium atom", "spins": {"Pd": "singlet", "Pd⁺": "doublet", "Pd⁻": "doublet"}, "in_ωB97M-V_eV": {"adiabatic ionisation energy": 8.28, "adiabatic electron affinity": 0.2}}, {"species": "Br", "name": "bromine atom", "spins": {"Br": "doublet", "Br⁺": "triplet", "Br⁻": "singlet"}, "in_ωB97M-V_eV": {"adiabatic ionisation energy": 11.71, "adiabatic electron affinity": 3.23}}], "thresholds": [{"bond dissociation energy at 0 K": "PdBr → Pd + Br", "eV": {"ωB97M-V": 2.27, "PBE0-D3(BJ)": 2.54, "r²SCAN-D4": 2.8, "B2GP-PLYP-D3(BJ)": 2.33, "CCSD(T)": 2.41}, "agreement": "They agree on its sign, and span 0.53 eV (23% of ωB97M-V's).", "of_which_eV": {"zero-point": -0.02, "spin–orbit": -0.1}}, {"dissociative ionisation": "e⁻ + PdBr → Pd⁺ + Br + 2 e⁻", "eV": {"ωB97M-V": 10.55, "PBE0-D3(BJ)": 10.83, "r²SCAN-D4": 11.13, "B2GP-PLYP-D3(BJ)": 10.65, "CCSD(T)": 10.64}, "agreement": "They agree on its sign, and span 0.58 eV (5% of ωB97M-V's).", "of_which_eV": {"zero-point": -0.02, "spin–orbit": -0.25}, "dissociation_energy_of_PdBr⁺_into_these_in_ωB97M-V_eV": 1.29}, {"dissociative ionisation": "e⁻ + PdBr → Pd + Br⁺ + 2 e⁻", "eV": {"ωB97M-V": 13.98, "PBE0-D3(BJ)": 14.29, "r²SCAN-D4": 14.62, "B2GP-PLYP-D3(BJ)": 14.0, "CCSD(T)": 14.09}, "agreement": "They agree on its sign, and span 0.64 eV (5% of ωB97M-V's).", "of_which_eV": {"zero-point": -0.02, "spin–orbit": -0.15}, "dissociation_energy_of_PdBr⁺_into_these_in_ωB97M-V_eV": 4.72}, {"dissociative attachment": "e⁻ + PdBr → Pd⁻ + Br", "eV": {"ωB97M-V": 2.07, "PBE0-D3(BJ)": 1.97, "r²SCAN-D4": 2.02, "B2GP-PLYP-D3(BJ)": 1.88, "CCSD(T)": 1.87}, "agreement": "They agree on its sign, and span 0.20 eV (10% of ωB97M-V's).", "of_which_eV": {"zero-point": -0.02, "spin–orbit": -0.1}, "dissociation_energy_of_PdBr⁻_into_these_in_ωB97M-V_eV": 4.13}, {"dissociative attachment": "e⁻ + PdBr → Pd + Br⁻", "eV": {"ωB97M-V": -0.96, "PBE0-D3(BJ)": -0.72, "r²SCAN-D4": -0.52, "B2GP-PLYP-D3(BJ)": -0.9, "CCSD(T)": -0.85}, "agreement": "They agree on its sign, and span 0.44 eV (46% of ωB97M-V's).", "of_which_eV": {"zero-point": -0.02, "spin–orbit": 0.06}, "dissociation_energy_of_PdBr⁻_into_these_in_ωB97M-V_eV": 1.1}, {"ion pair": "e⁻ + PdBr → Pd⁺ + Br⁻ + e⁻", "eV": {"ωB97M-V": 7.32, "PBE0-D3(BJ)": 7.57, "r²SCAN-D4": 7.8, "B2GP-PLYP-D3(BJ)": 7.42, "CCSD(T)": 7.38}, "agreement": "They agree on its sign, and span 0.48 eV (7% of ωB97M-V's).", "of_which_eV": {"zero-point": -0.02, "spin–orbit": -0.1}}]}], "notes": ["In ωB97M-V the lowest dissociative ionisation here is e⁻ + PdBr → Pd⁺ + Br + 2 e⁻, at 10.55 eV. It's the lowest in the other methods too.", "In ωB97M-V the lowest dissociative attachment here is e⁻ + PdBr → Pd + Br⁻, at -0.96 eV. It's the lowest in the other methods too."]}, "structures": [{"species": "PdBr", "spin": "doublet", "⟨S²⟩_in_ωB97M-V": 0.75, "in_ωB97X-D3(BJ)": {"parts": [{"part": "Pd", "count": 1, "Hirshfeld_charge_e": 0.46, "Hirshfeld_spin": 0.85}, {"part": "Br", "count": 1, "distances_Å": {"Pd–Br": 2.367}, "Hirshfeld_charge_e": -0.46, "Hirshfeld_spin": 0.15}], "zero_point_energy_eV": 0.016, "harmonic_wavenumbers_cm⁻¹": "263", "atoms_Å": "Pd 0.000 0.000 0.000; Br -1.954 0.631 1.179"}}, {"species": "PdBr⁺", "spin": "triplet", "⟨S²⟩_in_ωB97M-V": 2.01, "spins_relaxed": ["singlet", "triplet"], "electronic_energies_of_other_low_spins_over_this_one_eV": {"singlet": {"ωB97M-V": 0.1, "PBE0-D3(BJ)": 0.14, "r²SCAN-D4": 0.15, "B2GP-PLYP-D3(BJ)": 0.1, "note": "This is a mixture of spins (⟨S²⟩ is 1.00 in ωB97M-V), so the pure singlet's gap may differ much. It's probably about twice as large."}}, "starts_relaxed": {"by DFT": 8}, "in_ωB97X-D3(BJ)": {"parts": [{"part": "Pd", "count": 1, "Hirshfeld_charge_e": 0.79, "Hirshfeld_spin": 1.06}, {"part": "Br", "count": 1, "distances_Å": {"Pd–Br": 2.35}, "Hirshfeld_charge_e": 0.21, "Hirshfeld_spin": 0.94}], "zero_point_energy_eV": 0.013, "harmonic_wavenumbers_cm⁻¹": "211", "atoms_Å": "Pd 0.000 0.000 0.000; Br -1.960 0.569 1.165"}}, {"species": "PdBr⁻", "spin": "singlet", "spins_relaxed": ["singlet", "triplet"], "starts_relaxed": {"by DFT": 8}, "in_ωB97X-D3(BJ)": {"parts": [{"part": "Pd", "count": 1, "Hirshfeld_charge_e": -0.24}, {"part": "Br", "count": 1, "distances_Å": {"Pd–Br": 2.44}, "Hirshfeld_charge_e": -0.76}], "zero_point_energy_eV": 0.012, "harmonic_wavenumbers_cm⁻¹": "186", "atoms_Å": "Pd 0.000 0.000 0.000; Br -2.035 0.591 1.209"}}], "notes_on_the_results": {"doubts": ["The spin–orbit shift, which is only rough for a transition metal's ions, is 0.25 eV for e⁻ + PdBr → Pd⁺ + Br + 2 e⁻ (and over 0.1 eV for the adiabatic ionisation energy, the vertical ionisation energy and 1 more threshold)."]}, "run_times": ["ωB97X-D3(BJ) relaxations of a neutral species, with its vibrations, and its single points in four functionals and with spin–orbit coupling, and its ions at that structure, its Hartree–Fock orbitals and its dipole in small fields, in PySCF, 3 runs (1 to 2 atoms): 18 to 340 s each on 4 vCPUs (AMD EPYC).", "CCSD(T) in a quadruple-zeta basis, in PySCF, 3 runs (2 atoms): 78 to 193 s each on 8 vCPUs (AMD EPYC).", "ωB97X-D3(BJ) relaxations of a cation, with its vibrations, and its single points in four functionals and with spin–orbit coupling, in PySCF, 3 runs (1 to 2 atoms): 17 to 217 s each on 4 vCPUs (AMD EPYC).", "ωB97X-D3(BJ) relaxations of an anion, with its vibrations, and its single points in four functionals and with spin–orbit coupling, in PySCF, 3 runs (1 to 2 atoms): 22 to 274 s each on 4 vCPUs (AMD EPYC).", "CCSD(T) in a quadruple-zeta basis, in PySCF, 6 runs (1 atoms): 13 to 28 s each on 4 vCPUs (AMD EPYC)."]}